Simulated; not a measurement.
{"formula": "CrMoSe4", "space_group": "P-6m2", "property": "lattice thermal conductivity", "of": {"temperature_K": 600}, "method": {"name": "the phonons' Boltzmann equation with three-phonon, four-phonon and isotope scattering but none by electrons or spins, and wave-like tunnelling between branches, on forces from r²SCAN+rVV10", "program": "The DFT code, phono3py 4.13 and FourPhonon 1.3, with our own scripts for the force constants", "known_error": "In our test on six metals, against the lattice's part in published calculations that have the electrons' scattering, three came within 15% and three were about 2 to 4 times too high, and four carbides and nitrides that we checked for their high values were 4 to 9 times too high."}, "notes": ["Cr and Mo are ordered here on sites with like surroundings, over which a real sample may mix them at random. The conductivity is the ordered model's. Scattering by disorder is left out, so the disordered alloy's may be several times lower, above all where it mixes unlike masses.", "The conductivity is a mean over directions, for the perfect lattice as it is at 0 K, whether or not that survives to this temperature.", "The force constants were fitted to the forces in 32 randomly displaced supercells, without the long-range forces of Born charges, which need a gap.", "Across weak bonds the value is the least sure: in three layered crystals, other random supercells moved it by 11 to 24%, and the ratio of the best direction to the worst by up to 37%.", "The strongest bonds set the cubic forces' share, which says little of a loosely held atom.", "The carriers' medians are weighted by the heat that each mode carries, and that of the free path needn't be the product of the other two. These medians follow whichever modes still carry the heat, so more scattering can raise them.", "The carriers' speed along a direction is only its part that way, and the figures that name no direction are of the mean.", "Branches are counted from the lowest at each wavevector.", "The phonons' mesh has 2,205 wavevectors, and a listed mode's share of the heat is that of all its equivalent wavevectors together. The modes nearest Γ also stand for the longer waves that the mesh misses, so their shares, and those of the lowest frequencies, depend on the mesh.", "The grains' walls are taken to scatter every phonon. The values by axis within one grain include tunnelling.", "An element's sites are numbered in the order in which the structure lists them.", "The heat capacity and the diffusivity too are the vibrations' alone.", "The supercells' electrons are smeared by 0.2 eV, which weakens any anomaly that comes from the Fermi surface.", "Wavevectors q are in the reciprocal axes of the conventional cell.", "The remaining notes are on the crystal's structure and ground state.", "r²SCAN+rVV10 can give a metal moments that are too large, or that the real one lacks, and can choose the wrong order."], "caution": "Some of these results are doubtful; see the notes after them.", "structure": {"cell": {"a": 3.309, "c": 13.032}, "sites": [["Cr", "1a", 0, 0, 0], ["Mo", "1b", 0, 0, 0.5], ["Se", "2h", "1/3", "2/3", 0.1202], ["Se", "2i", "2/3", "1/3", 0.373]], "relaxed_in": "r²SCAN+rVV10", "starting_structure": "a calculated one, made by putting other elements into a structure from the Materials Project or the Crystallography Open Database and relaxing it with the learned potential PET-OMat"}, "values": {"conductivity_W_per_m_K": 13, "conductivity_by_axis_W_per_m_K": {"a": 19, "b": 19, "c": 0.52}, "isotopically_pure_conductivity_W_per_m_K": 13, "conductivity_in_100_nm_grains_W_per_m_K": 8.2, "conductivity_by_axis_within_one_100_nm_grain_W_per_m_K": {"a": 12, "b": 12, "c": 0.3}, "frequency_below_which_heat_is_carried_in_100_nm_grains_cm-1": {"50%": 76, "90%": 127}, "percent_of_heat_by_the_lowest_three_branches_in_100_nm_grains": 48, "lattice_thermal_diffusivity_mm2_per_s": 6.4, "isochoric_heat_capacity_MJ_per_m3_K": 1.97, "heat_carriers": {"median_free_path_nm": 46, "median_speed_km_per_s": 2.7, "median_lifetime_ps": 12, "percent_of_heat_capacity_that_carries_half_the_heat": 4.1}, "heat_carriers_along_the_best_direction": {"median_speed_km_per_s": 2.3, "median_lifetime_ps": 12, "percent_of_heat_capacity_that_carries_half_the_heat": 2.6}, "heat_carriers_along_the_worst_direction": {"median_speed_km_per_s": 1.1, "median_lifetime_ps": 37, "percent_of_heat_capacity_that_carries_half_the_heat": 0.08}, "frequency_below_which_heat_is_carried_cm-1": {"50%": 67, "90%": 121}, "percent_of_heat_by_frequency_cm-1": {"0 to 20": 5, "20 to 40": 17, "40 to 60": 21, "60 to 80": 17, "80 to 100": 17, "100 to 120": 12, "120 to 140": 7, "over 140": 4}, "percent_of_heat_by_branch": {"1": 18, "2": 17, "3": 12, "4": 18, "5": 16, "6": 16, "7 to 18": 3}, "modes_that_carry_the_most_heat": [{"branch": 4, "at": "q = (1/21, 0, 1/5)", "equivalent_wavevectors": 12, "frequency_cm-1": 27, "speed_km_per_s": 4.2, "lifetime_ps": 52, "percent_of_heat": 2.3}, {"branch": 4, "at": "q = (1/21, 0, 0)", "equivalent_wavevectors": 6, "frequency_cm-1": 26, "speed_km_per_s": 4.5, "lifetime_ps": 80, "percent_of_heat": 2.2}, {"branch": 2, "at": "q = (1/21, 0, 0)", "equivalent_wavevectors": 6, "frequency_cm-1": 16, "speed_km_per_s": 2.8, "lifetime_ps": 120, "percent_of_heat": 1.3}, {"branch": 2, "at": "q = (1/21, 0, 1/5)", "equivalent_wavevectors": 12, "frequency_cm-1": 17, "speed_km_per_s": 2.6, "lifetime_ps": 60, "percent_of_heat": 1.2}, {"branch": 5, "at": "q = (1/21, 0, 2/5)", "equivalent_wavevectors": 12, "frequency_cm-1": 30, "speed_km_per_s": 3.4, "lifetime_ps": 37, "percent_of_heat": 1.0}, {"branch": 6, "at": "q = (1/21, 1/21, 2/5)", "equivalent_wavevectors": 12, "frequency_cm-1": 50, "speed_km_per_s": 4.6, "lifetime_ps": 22, "percent_of_heat": 1.0}, {"branch": 6, "at": "q = (1/21, 1/21, 1/5)", "equivalent_wavevectors": 12, "frequency_cm-1": 51, "speed_km_per_s": 4.5, "lifetime_ps": 19, "percent_of_heat": 0.9}, {"branch": 5, "at": "q = (1/21, 0, 1/5)", "equivalent_wavevectors": 12, "frequency_cm-1": 32, "speed_km_per_s": 3.5, "lifetime_ps": 32, "percent_of_heat": 0.8}], "heat_capacity_weighted_anharmonic_linewidth_percent_of_frequency": 1.2, "cubic_forces_at_classical_thermal_displacements_percent_of_harmonic": 20, "four_phonon_percent_of_heat_carrying_phonons_scattering": 9, "tunnelling_percent_of_conductivity": 0}, "ground_state": {"method": "r²SCAN+rVV10", "program": "dft", "energy_above_hull_meV_per_atom": 79, "magnetic_order": "antiferromagnetic"}, "notes_on_the_results": {"notes": ["The forces are those of the antiferromagnetic state that was calculated, at 0 K. Its spins then have less symmetry than the crystal, so the fit averages the force constants over their domains, and misses the harmonic forces by 3.5%. Heat that the spins carry is left out, and so is their scattering of phonons. That scattering would lower the lattice's part, above all where the spins are disordered.", "In r²SCAN+rVV10 the crystal has no gap, or one of under 0.1 eV. Heat that electrons carry, which is most of a good metal's, is left out, and so is their scattering of phonons. In our test, InAs, InSb and black phosphorus, whose calculated gaps are under 0.1 eV, came within 13% of their measured conductivities. Cu, TiC and θ-TaN came within 15% of the lattice's part in published calculations that have that scattering, but W was 4 times as high. Al was about 2 to 3.5 times as high as published even without it. TiN, HfN, TaC and NbC, which were checked for their high values, were 4 to 9 times as high as published lattice parts.", "The conductivity would be 15% higher without four-phonon scattering, and 20% lower in the relaxation-time approximation.", "Our own correction for the longest sound waves, which phono3py's mesh samples poorly, gives 4% of the conductivity.", "By the fitted force constants, the lowest optical mode at Γ is 20 cm⁻¹, moving the atoms mostly perpendicular to c, with 69% of its kinetic energy on Se (41% on Se1 and 28% on Se2), 17% on Mo and 14% on Cr; and the lowest mode of the waves that double the cell, at A, is 13 cm⁻¹, moving the atoms mostly perpendicular to c, with 62% of its kinetic energy on Se (62% on Se2) and 38% on Mo. Under 40 cm⁻¹ the fit can be off by tens of cm⁻¹, and can hide a weak instability. A mode can be low because its atoms are heavy, so these shares needn't show which atom is held most loosely.", "A separate calculation of its harmonic spectrum, by frozen waves, found no imaginary mode at its own wavevectors.", "The remaining notes are on the crystal's structure and ground state.", "The crystal's relaxation moved far from the starting structure.", "The crystal's relaxation began in space group Amm2 with 6 atoms in the primitive cell, and ended within 0.03 Å of the higher symmetry of space group P-6m2.", "The ground state's bands, in r²SCAN+rVV10, touch or overlap only slightly, and that functional can close a real gap."]}, "run_times": {"this_property": ["Drawing of randomly displaced supercells: 1 s on 4 vCPUs (Intel Xeon).", "r²SCAN+rVV10 single point, 34 runs (spin-polarised): from 1.7 min (72 atoms, 12 k-points) to 6.4 min (120 atoms, 16 k-points) on 16 vCPUs (AMD EPYC), summing to 2.3 h.", "r²SCAN+rVV10 single point, 2 runs (120 atoms, 36 k-points, spin-polarised): 9.4 to 11 min each on 32 vCPUs (Intel Xeon).", "phono3py and FourPhonon, phonon Boltzmann transport with three-phonon scattering and randomly sampled four-phonon processes, after a fit of force constants to given forces (6 atoms, 2,205 three-phonon q-points): 4.6 min on 16 vCPUs (AMD EPYC).", "Together these used 49 vCPU-hours."]}}